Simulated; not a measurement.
{"formula": "Sr10Fe5WMo4O30", "space_group": "P-1", "property": "band gap", "method": {"name": "HSE06, without phonons or spin–orbit coupling", "program": "dft", "known_error": "In our tests on 44 magnetic insulators of 3d metals, HSE06 missed the measured gap, mostly an edge of absorption, by 0.7 eV on average, and was usually too wide."}, "notes": ["Spin–orbit coupling, which is left out, may change this gap.", "An atomic sphere holds only a third to three quarters of a 4d or 5d ion's spin.", "The remaining notes are on the crystal's structure and ground state.", "The crystal's structure is within 0.1 Å of space group C2/m.", "The gap in r²SCAN+U may be too narrow, but a U on Mo or W can also open a gap in a crystal that is really a metal.", "r²SCAN+U can choose the wrong magnetic order, or give one to a crystal that really has none."], "caution": "Some of these results are doubtful; see the notes after them.", "structure": {"cell": {"a": 5.556, "b": 8.025, "c": 14.714, "alpha": 105.81, "beta": 100.77, "gamma": 89.93}, "sites": [["Sr", "2i", 0.0939, 0.348, 0.2021], ["Sr", "2i", 0.0947, 0.8546, 0.2025], ["Sr", "2i", 0.3038, 0.5507, 0.5999], ["Sr", "2i", 0.3046, 0.0493, 0.6004], ["Sr", "2i", 0.4996, 0.7543, 0.9998], ["Fe", "1a", 0, 0, 0], ["Fe", "2i", 0.205, 0.2008, 0.4013], ["Fe", "2i", 0.4006, 0.399, 0.7982], ["W", "1c", 0, 0.5, 0], ["Mo", "2i", 0.195, 0.6999, 0.3998], ["Mo", "2i", 0.4052, 0.9001, 0.8004], ["O", "2i", 0.0504, 0.7579, 0.5104], ["O", "2i", 0.0003, 0.7355, 0.9977], ["O", "2i", 0.0907, 0.8562, 0.7146], ["O", "2i", 0.1356, 0.3439, 0.6853], ["O", "2i", 0.1909, 0.4522, 0.4019], ["O", "2i", 0.1483, 0.4405, 0.8881], ["O", "2i", 0.2463, 0.9596, 0.9131], ["O", "2i", 0.1924, 0.9483, 0.3986], ["O", "2i", 0.3216, 0.5423, 0.0815], ["O", "2i", 0.2825, 0.0595, 0.1208], ["O", "2i", 0.404, 0.6508, 0.8028], ["O", "2i", 0.3404, 0.6413, 0.2875], ["O", "2i", 0.4366, 0.1607, 0.3151], ["O", "2i", 0.4063, 0.1499, 0.799], ["O", "2i", 0.4707, 0.258, 0.5184]], "relaxed_in": "r²SCAN+U (U = 2.5 eV on Fe, 3 eV on W and 2.7 eV on Mo)", "starting_structure": "a calculated one from the Materials Project"}, "values": {"band_gap_eV": 0.62, "gap_type": null, "least_direct_gap_eV": null, "band_gap_with_spin_orbit_eV": null, "sizes_of_the_largest_moments_within_atomic_spheres_μB": {"Fe": 3.96, "Mo": 0.45, "O": 0.13}}, "ground_state": {"method": "r²SCAN+U", "program": "dft", "energy_above_hull_meV_per_atom": 1, "band_gap_eV": 0.42, "band_gap_with_spin_orbit_eV": 0.42, "magnetic_order": "antiferromagnetic"}, "notes_on_the_results": {"notes": ["Whether the gap is direct is left open, since the calculated cell, of 100 atoms, is nearly 10 copies of a smaller one, whose bands it folds together.", "HSE06 can hold up moments and open a false gap in a compound of a 4d or 5d metal that is really a metal, as many ruthenates and molybdates are.", "HSE06 with spin–orbit coupling isn't set up here for magnets. The change that the coupling makes in r²SCAN+U would leave a gap of 0.62 eV, but what it does to this partly filled shell there needn't hold in HSE06."]}, "run_times": {"this_property": ["HSE06 single point with band energies, 2 runs (100 atoms, 6 k-points, bands at 3 k-points, spin-polarised): 5.1 to 8.3 min each on 32 vCPUs (Intel Xeon).", "PBEsol+U single point, 2 runs (100 atoms, 6 k-points, spin-polarised): 24 to 43 s each on 16 vCPUs.", "PBEsol+U search for the lowest filling of the orbitals (100 atoms, 6 k-points, spin-polarised, light settings): 27 min on 32 vCPUs (Intel Xeon).", "Together these used 22 vCPU-hours."]}}